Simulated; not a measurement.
{"series": "AlN with n Mg on cation sites and n Zr on cation sites, in a cell of 48 formula units, stress-free", "what_changes": "the number n", "about": "These values are gathered from the members' own records, and the series may have further members that aren't given here. A pair of members is compared in the methods that have both. The methods disagree on it if two put it in opposite orders, each by more than any stated margin, and it's otherwise too close to tell if one is within that margin. Signs are counted likewise. A percentage is null where the mean size is within the margin. Agreement between methods doesn't show that they're right.", "quantities": [{"quantity": "the rock salt phase's energy over the wurtzite phase's, in meV per formula unit", "methods_and_checks": ["DFT, from structures that the learned potential PET-MAD proposed. Each semilocal functional has its own relaxations, and any other method is a single point on those of r²SCAN+rVV10. Rock salt's cations are always quasi-random. The nearest checks against measurements follow, for r²SCAN+rVV10. The dopant's share past which rock salt is lower than wurtzite, against where it first appears in films: 33% off on 4 values (mark 25%). This missed our marks. It's 49% against 35 to 40% in AlScN, 37% against 58% in ZnMgO, and 19% against 30% in AlCrN."], "members": [{"member": "n = 0 (Al48N48)", "r²SCAN+rVV10": 300.9, "r²SCAN": 342.2, "PBEsol": 208.7, "LDA": 194.0, "HSE06": 290.4, "RPA@r²SCAN": 313.4}, {"member": "n = 2 (Al44Mg2Zr2N48)", "r²SCAN+rVV10": 272.5, "r²SCAN": 314.3, "PBEsol": 181.5, "LDA": 167.0, "HSE06": 263.5}, {"member": "n = 4 (Al40Mg4Zr4N48)", "r²SCAN+rVV10": 224.8, "r²SCAN": 267.1, "PBEsol": 137.7, "LDA": 122.6, "HSE06": 218.1}, {"member": "n = 6 (Al36Mg6Zr6N48)", "r²SCAN+rVV10": 171.9, "r²SCAN": 214.6, "PBEsol": 89.5, "LDA": 73.1, "HSE06": 168.2}, {"member": "n = 8 (Al32Mg8Zr8N48)", "r²SCAN+rVV10": 139.2, "r²SCAN": 182.6, "PBEsol": 61.5, "LDA": 43.8, "HSE06": 138.6}, {"member": "n = 12 (Al24Mg12Zr12N48)", "r²SCAN+rVV10": 47.8, "r²SCAN": 91.1, "PBEsol": -17.5, "LDA": -36.3, "HSE06": 53.7}], "agreement": {"margin": 2.0, "all methods": {"on_each_member's_sign": {"agree": 5, "disagree": 1}, "on_each_pair's_order": {"agree": 15, "disagree": 0}}, "r²SCAN against r²SCAN+rVV10": {"on_each_member's_sign": {"agree": 6, "disagree": 0}, "on_each_pair's_order": {"agree": 15, "disagree": 0}, "mean_difference": 42.5, "mean_absolute_difference_as_percent_of_the_mean_size": 22.0, "mean_absolute_difference_in_changes_between_members_as_percent_of_their_mean_size": 0.9}, "PBEsol against r²SCAN+rVV10": {"on_each_member's_sign": {"agree": 5, "disagree": 1}, "on_each_pair's_order": {"agree": 15, "disagree": 0}, "mean_difference": -82.6, "mean_absolute_difference_as_percent_of_the_mean_size": 42.8, "mean_absolute_difference_in_changes_between_members_as_percent_of_their_mean_size": 10.4}, "LDA against r²SCAN+rVV10": {"on_each_member's_sign": {"agree": 5, "disagree": 1}, "on_each_pair's_order": {"agree": 15, "disagree": 0}, "mean_difference": -98.8, "mean_absolute_difference_as_percent_of_the_mean_size": 51.2, "mean_absolute_difference_in_changes_between_members_as_percent_of_their_mean_size": 8.6}, "HSE06 against r²SCAN+rVV10": {"on_each_member's_sign": {"agree": 6, "disagree": 0}, "on_each_pair's_order": {"agree": 15, "disagree": 0}, "mean_difference": -4.1, "mean_absolute_difference_as_percent_of_the_mean_size": 3.1, "mean_absolute_difference_in_changes_between_members_as_percent_of_their_mean_size": 6.4}}}, {"quantity": "the wurtzite phase's gap, in eV", "methods_and_checks": ["DFT, from structures that the learned potential PET-MAD proposed. Each semilocal functional has its own relaxations, and any other method is a single point on those of r²SCAN+rVV10. The gap counts a defect's level. The nearest checks against measurements follow. The HSE06 gap, against AlScN, AlBN, AlYN and ZnMgO films: 12% off on 13 values (mark 10%); the changes are 39% off; 7 of 8 go the right way. This missed our marks."], "members": [{"member": "n = 0 (Al48N48)", "r²SCAN+rVV10": 4.89, "r²SCAN": 4.9, "PBEsol": 4.11, "LDA": 4.42, "HSE06": 5.63, "G₀W₀@r²SCAN": 6.42}, {"member": "n = 2 (Al44Mg2Zr2N48)", "r²SCAN+rVV10": 4.15, "r²SCAN": 4.17, "PBEsol": 3.63, "LDA": 3.63, "HSE06": 5.0}, {"member": "n = 4 (Al40Mg4Zr4N48)", "r²SCAN+rVV10": 2.93, "r²SCAN": 2.94, "PBEsol": 2.52, "LDA": 2.51, "HSE06": 3.73}, {"member": "n = 6 (Al36Mg6Zr6N48)", "r²SCAN+rVV10": 2.22, "r²SCAN": 2.23, "PBEsol": 1.87, "LDA": 1.83, "HSE06": 3.01}, {"member": "n = 8 (Al32Mg8Zr8N48)", "r²SCAN+rVV10": 2.37, "r²SCAN": 2.38, "PBEsol": 2.0, "LDA": 1.97, "HSE06": 3.16}, {"member": "n = 12 (Al24Mg12Zr12N48)", "r²SCAN+rVV10": 2.13, "r²SCAN": 2.15, "PBEsol": 1.77, "LDA": 1.69, "HSE06": 2.87}], "agreement": {"margin": 0.03, "all methods": {"on_each_member's_sign": {"agree": 6, "disagree": 0}, "on_each_pair's_order": {"agree": 15, "disagree": 0}}, "r²SCAN against r²SCAN+rVV10": {"on_each_member's_sign": {"agree": 6, "disagree": 0}, "on_each_pair's_order": {"agree": 15, "disagree": 0}, "mean_difference": 0.0133, "mean_absolute_difference_as_percent_of_the_mean_size": 0.4, "mean_absolute_difference_in_changes_between_members_as_percent_of_their_mean_size": 0.4}, "PBEsol against r²SCAN+rVV10": {"on_each_member's_sign": {"agree": 6, "disagree": 0}, "on_each_pair's_order": {"agree": 15, "disagree": 0}, "mean_difference": -0.465, "mean_absolute_difference_as_percent_of_the_mean_size": 14.9, "mean_absolute_difference_in_changes_between_members_as_percent_of_their_mean_size": 13.3}, "LDA against r²SCAN+rVV10": {"on_each_member's_sign": {"agree": 6, "disagree": 0}, "on_each_pair's_order": {"agree": 15, "disagree": 0}, "mean_difference": -0.44, "mean_absolute_difference_as_percent_of_the_mean_size": 14.1, "mean_absolute_difference_in_changes_between_members_as_percent_of_their_mean_size": 4.4}, "HSE06 against r²SCAN+rVV10": {"on_each_member's_sign": {"agree": 6, "disagree": 0}, "on_each_pair's_order": {"agree": 15, "disagree": 0}, "mean_difference": 0.785, "mean_absolute_difference_as_percent_of_the_mean_size": 25.2, "mean_absolute_difference_in_changes_between_members_as_percent_of_their_mean_size": 3.6}}}, {"quantity": "the barrier to uniform reversal by the layered hexagonal structure, in meV per formula unit", "methods_and_checks": ["DFT, from structures that the learned potential PET-MAD proposed. Each semilocal functional has its own relaxations, and any other method is a single point on those of r²SCAN+rVV10. A barrier is its top over the starting state, so it leaves out the larger climb from any lower structure on the way. Barriers have no measured values. The nearest checks against measurements follow, for r²SCAN+rVV10. The steepest slope of a uniform reversal's energy against its polarisation, in stress-free cells, against alloy films' coercive fields: 4.0 times as large on 9 values (mark 50%). This missed our marks. In clamped AlScN it's 6 times. Films switch by nuclei and moving walls. That slope's relative changes, against those of coercive fields: the changes are 39% off; 12 of 14 go the right way. This met our marks."], "members": [{"member": "n = 0 (Al48N48)", "r²SCAN+rVV10": 226.2, "r²SCAN": 234.8, "PBEsol": 194.5, "LDA": 194.1, "HSE06": 223.6, "RPA@r²SCAN": 243.0}, {"member": "n = 2 (Al44Mg2Zr2N48)", "r²SCAN+rVV10": 189.7, "r²SCAN": 198.3, "PBEsol": 158.0, "LDA": 156.4, "HSE06": 186.3}, {"member": "n = 4 (Al40Mg4Zr4N48)", "r²SCAN+rVV10": 153.5, "r²SCAN": 162.2, "PBEsol": 123.1, "LDA": 120.4, "HSE06": 149.8}, {"member": "n = 6 (Al36Mg6Zr6N48)", "r²SCAN+rVV10": 121.2, "r²SCAN": 130.0, "PBEsol": 91.6, "LDA": 87.9, "HSE06": 117.6}, {"member": "n = 8 (Al32Mg8Zr8N48)", "r²SCAN+rVV10": 107.4, "r²SCAN": 116.2, "PBEsol": 78.2, "LDA": 74.3, "HSE06": 103.6}, {"member": "n = 12 (Al24Mg12Zr12N48)", "r²SCAN+rVV10": 46.5, "r²SCAN": 54.5, "PBEsol": 23.3, "LDA": 18.9, "HSE06": 43.5}], "agreement": {"margin": 2.0, "all methods": {"on_each_member's_sign": {"agree": 6, "disagree": 0}, "on_each_pair's_order": {"agree": 15, "disagree": 0}}, "r²SCAN against r²SCAN+rVV10": {"on_each_member's_sign": {"agree": 6, "disagree": 0}, "on_each_pair's_order": {"agree": 15, "disagree": 0}, "mean_difference": 8.58, "mean_absolute_difference_as_percent_of_the_mean_size": 6.1, "mean_absolute_difference_in_changes_between_members_as_percent_of_their_mean_size": 0.4}, "PBEsol against r²SCAN+rVV10": {"on_each_member's_sign": {"agree": 6, "disagree": 0}, "on_each_pair's_order": {"agree": 15, "disagree": 0}, "mean_difference": -29.3, "mean_absolute_difference_as_percent_of_the_mean_size": 20.8, "mean_absolute_difference_in_changes_between_members_as_percent_of_their_mean_size": 4.3}, "LDA against r²SCAN+rVV10": {"on_each_member's_sign": {"agree": 6, "disagree": 0}, "on_each_pair's_order": {"agree": 15, "disagree": 0}, "mean_difference": -32.1, "mean_absolute_difference_as_percent_of_the_mean_size": 22.8, "mean_absolute_difference_in_changes_between_members_as_percent_of_their_mean_size": 2.7}, "HSE06 against r²SCAN+rVV10": {"on_each_member's_sign": {"agree": 6, "disagree": 0}, "on_each_pair's_order": {"agree": 15, "disagree": 0}, "mean_difference": -3.35, "mean_absolute_difference_as_percent_of_the_mean_size": 2.4, "mean_absolute_difference_in_changes_between_members_as_percent_of_their_mean_size": 0.7}}}, {"quantity": "the barrier on the lowest free path found, in meV per formula unit", "methods_and_checks": ["DFT, from structures that the learned potential PET-MAD proposed. Each semilocal functional has its own relaxations, and any other method is a single point on those of r²SCAN+rVV10. A barrier is its top over the starting state, so it leaves out the larger climb from any lower structure on the way. On a free path the rows of atoms needn't reverse in step, so its barrier depends on the cell's size. The main method is r²SCAN+rVV10. The other methods have only the saddle that is highest in the main one. Barriers have no measured values. The nearest checks against measurements follow, for r²SCAN+rVV10. The steepest slope of a uniform reversal's energy against its polarisation, in stress-free cells, against alloy films' coercive fields: 4.0 times as large on 9 values (mark 50%). This missed our marks. In clamped AlScN it's 6 times. Films switch by nuclei and moving walls. That slope's relative changes, against those of coercive fields: the changes are 39% off; 12 of 14 go the right way. This met our marks."], "members": [{"member": "n = 0 (Al48N48)", "r²SCAN+rVV10": 95.0, "r²SCAN": 91.4, "PBEsol": 92.5, "LDA": 96.0, "HSE06": 92.0}, {"member": "n = 2 (Al44Mg2Zr2N48)", "r²SCAN+rVV10": 85.9, "r²SCAN": 82.2, "PBEsol": 84.2, "LDA": 87.5, "HSE06": 83.0}, {"member": "n = 4 (Al40Mg4Zr4N48)", "r²SCAN+rVV10": 81.1, "r²SCAN": 78.2, "PBEsol": 79.2, "LDA": 81.8, "HSE06": 78.7}, {"member": "n = 6 (Al36Mg6Zr6N48)", "r²SCAN+rVV10": 65.8, "r²SCAN": 62.7, "PBEsol": 63.1, "LDA": 66.1, "HSE06": 62.5}, {"member": "n = 8 (Al32Mg8Zr8N48)", "r²SCAN+rVV10": 59.7, "r²SCAN": 57.7, "PBEsol": 58.1, "LDA": 58.9, "HSE06": 57.1}, {"member": "n = 12 (Al24Mg12Zr12N48)", "note": "Its own record lists a doubt. In PBEsol and LDA no saddle was found near the free path's top, so it has no value there.", "r²SCAN+rVV10": 38.3, "r²SCAN": 46.1, "HSE06": 35.4}], "agreement": {"margin": 2.0, "all methods": {"on_each_member's_sign": {"agree": 6, "disagree": 0}, "on_each_pair's_order": {"agree": 15, "disagree": 0}}, "r²SCAN against r²SCAN+rVV10": {"on_each_member's_sign": {"agree": 6, "disagree": 0}, "on_each_pair's_order": {"agree": 15, "disagree": 0}, "mean_difference": -1.25, "mean_absolute_difference_as_percent_of_the_mean_size": 5.4, "mean_absolute_difference_in_changes_between_members_as_percent_of_their_mean_size": 16.6}, "HSE06 against r²SCAN+rVV10": {"on_each_member's_sign": {"agree": 6, "disagree": 0}, "on_each_pair's_order": {"agree": 15, "disagree": 0}, "mean_difference": -2.85, "mean_absolute_difference_as_percent_of_the_mean_size": 4.0, "mean_absolute_difference_in_changes_between_members_as_percent_of_their_mean_size": 1.5}, "PBEsol against r²SCAN+rVV10": {"on_each_member's_sign": {"agree": 5, "disagree": 0}, "on_each_pair's_order": {"agree": 10, "disagree": 0}, "mean_difference": -2.08, "mean_absolute_difference_as_percent_of_the_mean_size": 2.7, "mean_absolute_difference_in_changes_between_members_as_percent_of_their_mean_size": 3.3}, "LDA against r²SCAN+rVV10": {"on_each_member's_sign": {"agree": 5, "disagree": 0}, "on_each_pair's_order": {"agree": 10, "disagree": 0}, "mean_difference": 0.56, "mean_absolute_difference_as_percent_of_the_mean_size": 1.1, "mean_absolute_difference_in_changes_between_members_as_percent_of_their_mean_size": 6.1}}}, {"quantity": "the polarisation that reverses by the layered hexagonal structure, in μC/cm²", "methods_and_checks": ["DFT, from structures that the learned potential PET-MAD proposed. Each semilocal functional has its own relaxations, and any other method is a single point on those of r²SCAN+rVV10. The nearest checks against measurements follow, for r²SCAN+rVV10. The polarisation, against the remanent one of AlScN, AlBN, AlYN, AlGdN, GaScN and ZnMgO films: 7% off on 15 values (mark 10%); the changes are 37% off; 6 of 6 go the right way. This met our marks."], "members": [{"member": "n = 0 (Al48N48)", "r²SCAN+rVV10": 135.0, "r²SCAN": 134.7, "PBEsol": 133.8, "LDA": 136.0}, {"member": "n = 2 (Al44Mg2Zr2N48)", "r²SCAN+rVV10": 130.1, "r²SCAN": 129.9, "PBEsol": 128.9, "LDA": 130.8}, {"member": "n = 4 (Al40Mg4Zr4N48)", "r²SCAN+rVV10": 123.5, "r²SCAN": 123.5, "PBEsol": 122.3, "LDA": 123.8}, {"member": "n = 6 (Al36Mg6Zr6N48)", "r²SCAN+rVV10": 117.6, "r²SCAN": 117.9, "PBEsol": 116.1, "LDA": 117.1}, {"member": "n = 8 (Al32Mg8Zr8N48)", "r²SCAN+rVV10": 114.9, "r²SCAN": 115.2, "PBEsol": 113.3, "LDA": 114.3}, {"member": "n = 12 (Al24Mg12Zr12N48)", "r²SCAN+rVV10": 99.2, "r²SCAN": 100.4, "PBEsol": 95.3, "LDA": 94.2}], "agreement": {"margin": 0.3, "all methods": {"on_each_member's_sign": {"agree": 6, "disagree": 0}, "on_each_pair's_order": {"agree": 15, "disagree": 0}}, "r²SCAN against r²SCAN+rVV10": {"on_each_member's_sign": {"agree": 6, "disagree": 0}, "on_each_pair's_order": {"agree": 15, "disagree": 0}, "mean_difference": 0.217, "mean_absolute_difference_as_percent_of_the_mean_size": 0.3, "mean_absolute_difference_in_changes_between_members_as_percent_of_their_mean_size": 4.0}, "PBEsol against r²SCAN+rVV10": {"on_each_member's_sign": {"agree": 6, "disagree": 0}, "on_each_pair's_order": {"agree": 15, "disagree": 0}, "mean_difference": -1.77, "mean_absolute_difference_as_percent_of_the_mean_size": 1.5, "mean_absolute_difference_in_changes_between_members_as_percent_of_their_mean_size": 6.5}, "LDA against r²SCAN+rVV10": {"on_each_member's_sign": {"agree": 6, "disagree": 0}, "on_each_pair's_order": {"agree": 15, "disagree": 0}, "mean_difference": -0.683, "mean_absolute_difference_as_percent_of_the_mean_size": 1.1, "mean_absolute_difference_in_changes_between_members_as_percent_of_their_mean_size": 15.1}}}]}